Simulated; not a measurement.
{"formula": "RhO2", "space_group": "P4_2/mnm", "property": "surface energy and work function", "of": {"face": "(1 0 0)", "termination": "O, with Rh at 0.87 Å beneath it as cut"}, "method": {"name": "r²SCAN on a slab", "program": "dft", "known_error": "In our r²SCAN tests on four faces of Fe and Ni, work functions were 0.25 to 1.0 eV too low, and Fe's mean surface energy matched measurement; other magnets' are untested."}, "notes": ["The slab was started in the crystal's magnetic order, and no other was tried at the face.", "The surface stress is rough: in our test on one face of a metal, it went from 0.8 to 1.9 N/m with the mesh and the thickness.", "The moments are sizes, for each element's outermost atoms, however deep those lie. Each is within a sphere whose radius is about 0.4 of its atom's shortest bond, so a change in that bond at the face changes the value by that alone.", "The cut breaks 14.4 Rh–O (1.95 Å) bonds per nm², for the two new faces together.", "The slab is bare and stoichiometric. A learned potential (PET-OMat) chose its cut and starting positions, from which r²SCAN relaxed it. A reconstruction may have been missed, and no other thickness was tried.", "The remaining notes are on the crystal's structure and ground state.", "Without a U, r²SCAN can turn an insulating oxide or halide with moments into a metal.", "r²SCAN can give a metal moments that are too large, or that the real one lacks, and can choose the wrong order."], "caution": "The crystal's structure or ground state is in some doubt; see the notes after the results.", "structure": {"cell": {"a": 4.495, "c": 3.089}, "sites": [["Rh", "2a", 0, 0, 0], ["O", "4f", 0.3063, 0.3063, 0]], "relaxed_in": "r²SCAN", "starting_structure": "a measured one from the Crystallography Open Database", "slab": {"atoms": 18, "thickness_A": 13.5, "surface_cell": {"a": 3.09, "b": 4.49, "gamma": 90.0}}}, "values": {"surface_energy_J_per_m2": 1.86, "work_function_eV": 6.39, "tensile_surface_stress_averaged_over_directions_N_per_m": 2.4, "outer_atoms_move_out_from_slab_middle_A": {"O": 0.02}, "moment_within_spheres_of_topmost_atoms_μB": {"Rh": 0.43}, "their_moment_within_spheres_in_the_crystal_μB": {"Rh": 0.32}}, "ground_state": {"method": "r²SCAN", "program": "dft", "energy_above_hull_meV_per_atom": 0, "magnetic_order": "ferromagnetic", "kind_of_order_is_decided_in_this_method": false}, "notes_on_the_results": {"notes": ["The remaining notes are on the crystal's structure and ground state.", "The magnetic order is undecided, since the lowest states are too close to rank with confidence.", "The ground state leaves out spin–orbit coupling, which is strong on Rh, and can change or remove the moments, and with them the order and any gap."]}, "run_times": {"this_property": ["The learned potential PET-OMat, first guess at the structure, which DFT may not use (6 atoms): 11 s on 4 vCPUs (AMD EPYC).", "The learned potential PET-OMat, screening and relaxations of candidate slabs, 3 runs (at most 96 atoms): from 46 s (1 face) to 2.6 min (13 faces) on 16 vCPUs, summing to 4.7 min.", "r²SCAN relaxation in a fixed cell, 3 runs (spin-polarised, cell with vacuum): from 40 s (24 atoms, 72 k-points, 4 steps) to 62 s (30 atoms, 63 k-points, 5 steps) on 16 vCPUs (AMD EPYC), summing to 2.4 min.", "r²SCAN single point, 6 runs (spin-polarised): from 14 s (6 atoms, 3,510 k-points) to 68 s (30 atoms, 130 k-points, cell with vacuum) on 16 vCPUs (AMD EPYC), summing to 4.1 min.", "Together these used 3.0 vCPU-hours.", "These runs were for 3 cuts of its faces together."]}}